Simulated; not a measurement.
{"formula": "Zr6P2N", "space_group": "C2/m", "property": "optical response and colour of a metal", "method": {"name": "r²SCAN", "program": "dft", "known_error": "In our tests on 21 metals, its reflectance near 633 nm missed the measured one by 4 percentage points in the median, but by 19 to 28 in copper, TiN and AuAl₂, and in an earlier test by 38 in VN."}, "notes": ["The spectrum is that of independent particles, without local fields or spin–orbit coupling. The free electrons' damping isn't calculated, but taken as 0.1 eV. The transitions between bands are smeared by 0.1 eV, and their lifetimes, which would smooth peaks and dips, are left out.", "A reflectance is a flat surface's at normal incidence, and the colour is that of its mirror reflection in daylight. They and ε are means over polarisations. The film is free-standing and has that mean ε, and the sunlight is AM1.5G. The sphere is far smaller than the wavelength, and a value for a range is a mean over photon energy.", "The lowest plasmon is taken as the first energy at which ε₁ rises through zero with an ε₂ under 2, or under 5 if that zero is sharp. The strongest peak of energy loss can lie far higher. Over 8 eV ε₁ often grazes zero, so the plasmon can be many eV wide, and another zero could have counted. Its energy hasn't been tested against measurement."], "values": {"unscreened_plasma_energy_of_free_electrons_eV": 2.92, "least_unscreened_plasma_energy_over_polarisations_eV": 2.09, "polarisation_of_plasmon_and_onset": "in the direction in which the crystal conducts best", "lowest_plasmon_eV": 17.97, "interband_onset_eV": null, "reflectance_percent": {"450 nm": 51, "550 nm": 52, "633 nm": 52, "650 nm": 52}, "permittivity_at_633_nm": {"ε1": 3.8, "ε2": 22}, "interband_ε2": {"0.5 eV": 61, "0.75 eV": 38, "1 eV": 26, "1.25 eV": 25, "1.5 eV": 22, "2 eV": 21, "3 eV": 13, "5 eV": 9.6}, "colour_CIELAB": {"L*": 77, "a*": 0, "b*": 1, "C*": 2}, "sunlight_absorbed_by_an_opaque_piece_percent": 46, "daylight_through_a_10_nm_film_percent": 23, "width_of_hyperbolic_range_eV": 0.0, "absorption_of_a_small_sphere_in_water_um2_per_um3": {"400 to 700 nm": 14, "700 to 1350 nm": 5.3}, "mean_interband_ε2_from_800_to_2500_nm": 32}, "structure": {"cell": {"a": 10.879, "b": 3.502, "c": 8.448, "beta": 91.18}, "sites": [["Zr", "4i", 0.0618, 0, 0.7497], ["Zr", "4i", 0.359, 0, 0.5563], ["Zr", "4i", 0.3655, 0, 0.9504], ["P", "4i", 0.2488, 0, 0.2509], ["N", "2a", 0, 0, 0]], "relaxed_in": "r²SCAN", "starting_structure": "a calculated one from the Alexandria database"}, "ground_state": {"method": "r²SCAN", "program": "dft", "energy_above_hull_meV_per_atom": 27, "magnetic_order": "none"}, "notes_on_the_results": {"notes": ["The free electrons' plasma energy is 2.92 eV (3.7 along b, 2.8 perpendicular to the ab plane and 2.1 along a). The plasmon is given for light polarised in the direction in which the crystal conducts best. That polarisation's ε₁ first rises through zero at 1.29 eV, but with an ε₂ of 23 that is too damped to count as a plasmon. The lowest zero that is sharp, or has little loss, is the plasmon at 17.97 eV.", "For light polarised in the direction in which the crystal conducts best, the ε₂ of the transitions between bands is already over 1 at 0.3 eV, the lowest energy that is looked at, so no onset is given. A clear window, in which it stays under 1 just above the plasmon, is looked for only where the plasmon lies under 5 eV.", "At 633 nm, depending on the polarisation, the reflectance runs from 50 to 54%, a contrast of 5 points by the unrounded values.", "The absorption of a small sphere of it in water has no strong, clear peak between 0.5 and 5 eV, but rises to 45 μm² per μm³ by 5 eV. The sphere's plasmon needs ε₁ near −3.5 and a small ε₂.", "From 2.21 eV to 3.53 eV, ε₁ is negative for one polarisation and positive for another, and that is the widest of several such stretches. But to count as hyperbolic it has to be larger in size than ε₂ in both, and no such range is 0.05 eV wide. Within that stretch it comes nearest at 3.04 eV, where ε is −2.6 + 12i along b and 1.9 + 13i along c."]}, "run_times": {"this_property": ["r²SCAN single point with independent-particle optics (9 atoms, 384 k-points, 123 bands, k·p interpolation between the k-points): 2.3 min on 4 vCPUs (AMD EPYC)."]}}